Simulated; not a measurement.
{"formula": "ZnMn2O4", "space_group": "I4_1/amd", "property": "the optical frequencies, with the atoms that move in each", "method": {"name": "lattice dynamics at Γ, starting from the crystal as relaxed in PBE+U (U = 3.9 eV on Mn)", "program": "our DFT code", "run_in": "PBE+U", "as_run": ["Our DFT code calculated the vibrations at Γ by perturbation theory in PBE+U, for the relaxed crystal, in its magnetic order and averaged over that order's domains."], "in_general": "The harmonic frequencies at the zone centre of the primitive cell are calculated in the ground state's own method and magnetic order, for a metal or an insulator. They leave out the longitudinal shift, anharmonicity and the rest of the zone, so they can't show that a crystal is stable. Against 15 or more crystals' measurements, r²SCAN's and HSE06's highest frequency was typically 2 or 3% off, more if soft. Our DFT code gives the force constants, or VASP the forces on displaced atoms, from which our own scripts take them. The scripts impose the crystal's symmetry and the acoustic sum rule, and find the modes."}, "structure": {"origin_choice": 2, "cell": {"a": 5.789, "c": 9.458}, "sites": [["Zn", "4a", 0, 0.75, 0.125], ["Mn", "8d", 0, 0, 0.5], ["O", "16h", 0, 0.0238, 0.2543]], "relaxed_in": "PBE+U (U = 3.9 eV on Mn)", "starting_structure": "a measured one from the Crystallography Open Database"}, "values": {"lowest_optical_vibration_at_Γ_in_cm⁻¹": 124, "highest_vibration_at_Γ_without_the_longitudinal_shift_in_cm⁻¹": 623}, "notes_on_the_results": {"notes": ["Our DFT code calculated the vibrations at Γ by perturbation theory in PBE+U, for the relaxed crystal, in its magnetic order and averaged over that order's domains.", "Optical vibrations at Γ in cm⁻¹, each with the element that has the largest share of its kinetic energy: 124 (×2, 74% Mn), 154 (×2, 56% Mn), 159 (86% Zn), 160 (×2, 93% Zn), 167 (58% Zn), 194 (96% Mn), 214 (82% Mn), 240 (×2, 45% Mn), 267 (90% Mn), 273 (73% O), 278 (×2, 96% O), 295 (100% O), 334 (87% O), 340 (×2, 73% O), 363 (71% Mn), 364 (100% O), 370 (50% Mn), 378 (100% O), 435 (60% O), 443 (×2, 97% O), 460 (82% O), 486 (×2, 67% O), 505 (90% O), 543 (×2, 100% O), 568 (78% O), 581 (99% O), 582 (×2, 70% O), 621 (87% O), 623 (100% O). In a polar crystal these are the transverse frequencies.", "Each element's frequency in cm⁻¹, if one of its atoms moved in every primitive cell, all in step, with the other atoms held, as a root mean square over sites and directions: Zn 184, Mn 300 and O 437. The root mean square of all the frequencies at Γ, with the three acoustic ones as zero, is 374 cm⁻¹."]}, "run_times": {"this_calculation": ["Our DFT code, PBE+U DFPT Γ-point phonons with their ground state (14 atoms, 144 k-points, spin-polarised): 7.9 min on 16 vCPUs (AMD EPYC)."]}}